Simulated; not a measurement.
{"formula": "RbCd2Cl5", "space_group": "Cmcm", "property": "orbital make-up of the electronic states", "method": {"name": "r²SCAN+rVV10, with Löwdin's projections of the states", "program": "our DFT code", "known_error": "In our tests on 61 crystals, our DFT code and VASP agreed within 0.05 eV on a centre and 1 point on a share nine times in ten, but another choice of orbitals often changes a share by 10 to 60% of itself, and typically moves a centre by 0.1 eV, or by 0.3 for an early metal's d and 0.7 for a metal's p."}, "notes": ["Our DFT code projects the states on free atoms' orbitals, made orthogonal by Löwdin's method, and our own script averages over energy, so counts and shares are approximate.", "A shell's centre is the mean energy of the middle 80% of its filled states, over all its element's atoms, and its marks are the means around their 10% and 90% points. Its count includes its share of the bonds, so a formally empty shell has one too.", "In our tests against measurement (in arXiv:1505.05245 and arXiv:2007.11150), r²SCAN put the d states of Zn and Cd 1.6 to 3.2 eV too high.", "Energies are from the valence-band top, and states are counted down to −17 eV. A shell may have gaps between its marks, so its centre is a mean and needn't be a level. Weight in a distant band can pull a mark far out, and the centre too.", "The shares of the highest filled and the lowest empty state are means over any states that are degenerate with them. Those within 0.3 eV can differ, since a flatter band nearby can outweigh that state.", "These states are calculated without spin–orbit coupling, which would split Rb 4p.", "The remaining notes are on the crystal's structure and ground state.", "The gap of a halide in r²SCAN+rVV10 is typically 25 to 35% too narrow, by our tests."], "caution": "Some of these results are doubtful; see the notes after them.", "values": {"filled_shells": {"Rb 4p": {"electrons_per_atom": 6.0, "centre_eV": -8.62, "lower_mark_eV": -8.7, "upper_mark_eV": -8.6}, "Cd 4d": {"electrons_per_atom": 10.0, "centre_eV": -6.83, "lower_mark_eV": -7.1, "upper_mark_eV": -6.4}, "Cl 3p": {"electrons_per_atom": 5.7, "centre_eV": -1.57, "lower_mark_eV": -3.5, "upper_mark_eV": -0.5}}, "shares_within_0.3_eV_of_the_valence_band_top_percent": {"Cl 3p": 95, "Cd 4d": 4, "the rest": 1}, "shares_within_0.3_eV_of_the_conduction_band_bottom_percent": {"Cl 3p": 16, "the rest": 84}, "shares_of_the_highest_filled_state_percent": {"Cl 3p": 95, "Cd 4d": 4, "the rest": 1}, "shares_of_the_lowest_empty_state_percent": {"Cl 3p": 13, "the rest": 87}}, "structure": {"cell": {"a": 5.438, "b": 11.889, "c": 13.048}, "sites": [["Rb", "4c", 0, 0.0031, 0.25], ["Cd", "8f", 0, 0.352, 0.0585], ["Cl", "4c", 0, 0.2824, 0.25], ["Cl", "8f", 0, 0.1577, 0.5341], ["Cl", "8f", 0, 0.4446, 0.6219]], "relaxed_in": "r²SCAN+rVV10", "starting_structure": "a calculated one from the Alexandria database"}, "ground_state": {"method": "r²SCAN+rVV10", "program": "our DFT code", "energy_above_hull_meV_per_atom": 31, "magnetic_order": "none"}, "notes_on_the_results": {"notes": ["The highest energy at which Rb 4p holds most of the states is −8.55 eV, and the next band begins 1.35 eV above that.", "The rest of the states lies in shells that aren't named, such as most elements' outer s, or in no orbital, as between the atoms. At the conduction-band bottom it is so large that the named shells are a poor description. Most metals' empty p shells aren't projected on, so their neighbours' counts and shares take in part of that weight."]}, "run_times": {"this_property": ["Our DFT code, r²SCAN+rVV10 single point with density of states (16 atoms, 75 k-points, 605-point k-mesh for the density of states): 19 s on 16 vCPUs (AMD EPYC)."]}}